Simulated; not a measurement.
{"formula": "Mg2NF", "space_group": "I4_1/amd", "property": "Seebeck coefficient against doping and temperature", "of": {"carriers": "holes"}, "method": {"name": "Boltzmann equation at a constant relaxation time, on r²SCAN's bands with spin–orbit coupling", "program": "The DFT code and BoltzTraP2 26.3.1"}, "notes": ["BoltzTraP2 interpolated the bands from 147 k-points that symmetry leaves distinct, and misses further points near the edges by about 1 meV.", "Each mass is that of one parabolic band with as many holes and the same conductivity or Seebeck coefficient.", "The values without an axis are for grains of all orientations side by side.", "While one sign of carrier conducts, the coefficient depends on how the relaxation time changes with energy, and not on its length. The second set of values has scattering in proportion to the density of states, which in doped crystals missed measurements by more, nearly always falling short, and sometimes had the wrong sign.", "Doping only moves the Fermi level in the static crystal's bands, which is crude at 10²¹ per cm³. Phonon drag and polarons are left out, and whether the crystal can be so doped or so heated isn't calculated.", "The remaining notes are on the crystal's structure and ground state.", "The gap in r²SCAN is typically 20 to 30% too narrow, by our tests."], "caution": "Some of these results are doubtful; see the notes after them.", "structure": {"origin_choice": 2, "cell": {"a": 4.173, "c": 10.054}, "sites": [["Mg", "8e", 0, 0.25, 0.0874], ["N", "4a", 0, 0.75, 0.125], ["F", "4b", 0, 0.25, 0.375]], "relaxed_in": "r²SCAN", "starting_structure": "a calculated one from the Materials Project"}, "values": {"net_doping_per_cm3": [1e+18, 1e+19, 1e+20, 1e+21], "seebeck_coefficient_microvolt_per_K": {"300 K": [709, 510, 313, 123], "600 K": [772, 574, 376, 179], "900 K": [805, 607, 408, 210]}, "seebeck_coefficient_with_scattering_by_density_of_states_microvolt_per_K": {"300 K": [681, 483, 289, 114], "600 K": [752, 554, 356, 160], "900 K": [782, 583, 385, 185]}, "seebeck_coefficient_by_axis_microvolt_per_K": {"a": {"300 K": [702, 503, 307, 124], "600 K": [777, 579, 381, 188], "900 K": [819, 620, 422, 227]}, "c": {"300 K": [711, 512, 315, 122], "600 K": [771, 572, 374, 176], "900 K": [801, 602, 404, 205]}}, "conductivity_over_relaxation_time_1e18_per_ohm_m_s": {"300 K": [0.016, 0.16, 1.5, 15], "600 K": [0.014, 0.14, 1.4, 14], "900 K": [0.013, 0.13, 1.3, 12]}, "conductivity_over_relaxation_time_by_axis_1e18_per_ohm_m_s": {"a": {"300 K": [0.0055, 0.055, 0.54, 5.0], "600 K": [0.005, 0.05, 0.5, 4.9], "900 K": [0.0047, 0.047, 0.46, 4.5]}, "c": {"300 K": [0.036, 0.36, 3.6, 35], "600 K": [0.033, 0.33, 3.3, 32], "900 K": [0.029, 0.29, 2.9, 27]}}, "fermi_level_below_the_valence_band_top_eV": {"300 K": [-0.15, -0.09, -0.03, 0.05], "600 K": [-0.35, -0.23, -0.11, 0.03], "900 K": [-0.57, -0.39, -0.21, -0.02]}, "conductivity_mass_in_electron_masses": {"300 K": [1.8, 1.8, 1.8, 1.9], "600 K": [2.0, 2.0, 2.0, 2.0], "900 K": [2.2, 2.2, 2.2, 2.3]}, "seebeck_mass_in_electron_masses": {"300 K": [5.3, 5.3, 5.2, 4.6], "600 K": [4.3, 4.3, 4.3, 4.0], "900 K": [3.7, 3.7, 3.7, 3.5]}, "highest_power_factor_over_relaxation_time_1e10_W_per_m_K2_s": {"300 K": 24, "600 K": 44, "900 K": 54}, "doping_at_that_power_factor_per_cm3": {"300 K": 6e+20, "600 K": 1e+21, "900 K": 1e+21}, "seebeck_coefficient_at_that_power_factor_microvolt_per_K": {"300 K": 168, "600 K": 179, "900 K": 210}, "gap_of_these_bands_eV": 2.91}, "ground_state": {"method": "r²SCAN", "program": "dft", "energy_above_hull_meV_per_atom": 4, "magnetic_order": "none"}, "notes_on_the_results": {"notes": ["The bands have a gap of 2.91 eV, against a gap of 2.91 eV without spin–orbit coupling.", "Within 0.3 eV of their top, the valence bands have maxima at a point near k = (0.18, 0.18, 0) (4 valleys) and at the zone-boundary point k = (0, 0, 1) (one valley, shared by 2 bands, 0.29 eV lower). Here k is in the reciprocal axes of the conventional cell. Valleys with a barrier of under 15 meV between them count as one.", "The highest power factor is sought among the dopings of 10¹⁷ to 10²¹ per cm³ that give the coefficient the carriers' own sign, and leave the Fermi level within 0.5 eV of the gap. At 600 and 900 K it is still rising at one of those limits."], "on_the_method": {"known_error": "In our only tests with gaps over 1 eV in r²SCAN, on three oxides and TiCoSb, whose gaps reach 2.2 eV, it fell short of all 14 measured coefficients, typically by a third."}}, "run_times": {"this_property": ["r²SCAN+SOC single point with band energies, 2 runs (8 atoms, 128 k-points): 7 s (bands at 60 k-points) and 8 s (bands at 102 k-points) on 16 vCPUs (AMD EPYC).", "r²SCAN+SOC single point with band energies (8 atoms, 128 k-points, bands at 17 k-points): 10 s on 4 vCPUs (AMD EPYC).", "BoltzTraP2, band interpolation and Boltzmann transport (8 atoms, 6 bands, 147 irreducible k-points): 8 s on 4 vCPUs (AMD EPYC).", "BoltzTraP2, band interpolation and search for valleys (8 atoms, 6 bands, 147 irreducible k-points): 5 s on 4 vCPUs (AMD EPYC).", "Together these used 5.5 vCPU-minutes."]}}